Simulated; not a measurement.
{"title": "A matched pair for the selective deposition of HfO₂: Hf(NEtMe)₄, with no inhibitor, on Cu(111) and on ZrO₂", "precursor": "Hf(NEtMe)₄ [tetrakis(ethylmethylamido)hafnium]", "series": ["Selective deposition: each precursor, with no inhibitor, on two surfaces. The first is bare Cu(111), and the second is hydroxylated monoclinic ZrO₂(-111), with 4.5 bridging OH per nm²", "Selective deposition: Hf(NEtMe)₄ [tetrakis(ethylmethylamido)hafnium], with no inhibitor, on two surfaces. The first is bare Cu(111), and the second is each member in turn"], "method": "Plane-wave PAW DFT, on periodic slabs. Learned potentials quenched any glass and proposed the poses and paths, and r²SCAN+rVV10 refined the lowest, so it gives the structures, bond lengths and charges. The other functionals' energies are single points on those structures, with hybrids only where the slab has a gap. A lower pose or path may exist, and only a few sorts of first reaction were searched.", "known_errors": "Such calculations failed our test of whether they predict a measured selectivity. A kinetic rule, which we fixed beforehand, turned their energies into a call of growth on one surface, on the other, or with no selectivity. It was right for 22 of 50 published cases (44%), where always saying “no selectivity” is right for 25. Of the 25 selective cases it got 6 and had 3 backwards, and it called 9 of the other 25 selective. Where all the functionals agreed it was right for 19 of 38. On 24 further cases it got 11, as does that same guess. This tests the slabs, the energies and that rule together, and says nothing of any one energy's accuracy. The simpler comparisons of rates that are given here weren't tested themselves, and neither they nor the methods' agreement should be read as a forecast of whether or where a film grows. Each surface is one small, ideal patch, which is taken to stay as it is. A rate is that of the most reactive site that was found, however scarce, so a face with few such sites can seem as reactive as one with many. Steps, grain boundaries, dirt, later reactions, the precursor's decomposition in the gas and the growth of nuclei are left out, so a ratio of first steps' rates isn't a film's selectivity. This method's transition states missed our check against measurements: r²SCAN+rVV10 put 18 of 19, mostly of small molecules on silicon and metals, lower against the gas than experiments do, and was off by 0.38 eV on average (76% of their mean size, or 3.7 decades in a rate at 250 °C), and rev-vdW-DF2 by 0.30 eV (59%). A second check judged r²SCAN+rVV10's mean errors by pass marks that we fixed beforehand. Its measurements are mostly of small molecules, and its desorptions mostly of weakly bound ones, near 200 K. The 55 free-energy barriers to desorption from metals were 22% off, mostly too high, which passes, but is no better than guessing one value for all (rev-vdW-DF2 was 30% off, mostly too low, and misses). Without Au and Ag r²SCAN+rVV10's error is 32%, which would miss. The 31 on bare oxides and graphite were 18% off, which passes (rev-vdW-DF2 was 29% off, and misses). The 20 prefactors of desorption were 1.5 decades off, mostly too high, which only just passes, but is no better than guessing one value for all. The 16 free-energy barriers to a first reaction on metals were 26% off, mostly too low, which misses (rev-vdW-DF2 was 26% off, mostly too low, and misses). The 14 free-energy barriers to a layer's decomposition on metals were 51% off, mostly too high, which misses, and is no better than guessing one value for all (rev-vdW-DF2 was 50% off, and misses). The worst was four times too high, in a perfect layer that left its fragments no free site, and 3 more layers gave no value. The 10 chances that a precursor reacts at a collision were 4.2 decades off, too high in 8, which misses, and is no better than guessing one value for all (rev-vdW-DF2 was 4.0 decades off, too high in 8, and misses). About half of those references are our estimates from the dose that saturates a face, whereas the calculation is for its best site. The 12 chances that H₂ or CH₄ reacts at a collision with a metal were 1.6 decades off, too high in 12, which passes (rev-vdW-DF2 was 1.0 decades off, too high in 10, and passes). The 43 full layers' densities were 27% off, which misses. On metals the outcome was right for 42 of 43 molecules that react on heating, and 18 of 27 that leave whole, which misses. Another 5 of its slowest cases hadn't ended. No rate was checked for a precursor of Mo, Ru or Hf, on a native oxide, or for any precursor on a layer.", "definitions": "Energies are electronic ones, in eV, with no zero-point term. A binding energy, a top and a reaction energy count from the surface and the molecule apart, and are negative where they lie lower. A reaction's top is its highest saddle, or what stands in for one, and its products may lie higher still. Its barrier is that top above the whole molecule's bound state, as it's given. No barrier was searched between that state and the gas or a path's start, so the desorption barrier is taken as the binding's size. A reaction's values are those of the site where its path was followed, and its product may lie lower at another. A table of the fastest reaction's rates takes each method's own fastest at each temperature. A star marks what is bound to the surface, and ·H a molecule or ligand that has taken up a hydrogen.", "rates": {"about": "Rates are by transition-state theory, from each named method's energies on r²SCAN+rVV10's structures, with a value for each temperature. The spread is the range of the methods' logarithms. rev-vdW-DF2 and optB88-vdW are close kin, so their agreement shows little. Gases are ideal, with their translation, rigid rotation, symmetry number and spin. Calculated vibrations are r²SCAN+rVV10's harmonic ones, of the whole molecule and of the surface's light atoms that it engages. A small imaginary one counts as real, and any under 50 cm⁻¹ is raised to that. Estimated vibrations come from a rule of ours, which turns a gas's rigid motions into soft vibrations and is fitted to calculated ones, so their prefactors are only typical ones. On 919 calculated states, most of them outside that fit, it misses the free energy's thermal part by 12% on average (about 13-fold in a rate at 280 °C), and by far more with bulky ligands, so it's shifted to match a like calculated state where there is one. Every site is taken to cover 0.2 nm², to match the calculated one, to ignore its neighbours and to trap each molecule that strikes it while it's empty. Desorption follows from that by detailed balance. “At once” marks a constant over kT/h, about 10¹³ s⁻¹, where this theory fails and no spread is given. A reaction's rate is how fast an unreacted site is converted for good, if that were its only reaction. A product can fall back until its by-product leaves, or until a further step uses it up, which is assumed to take a second. Only the time that a site spends unreacted is counted, so a rate can exceed that step's. A reaction with no barrier, whose product lies below the bound molecule, is taken straight from the gas, with no wait as that molecule, so its rate is an upper limit. An H atom that splits off an arriving molecule on a metal is assumed not to return. The rate includes the wait for a molecule, so it can't exceed the collisions, and methods that all reach that limit may still differ on the barrier. Tunnelling, other conformers and a weakly bound molecule's free gliding are left out, so the spread isn't the whole error. These are single steps on an ideal face, and not rates of growth.", "celsius": [150, 250, 350], "pressures_Pa": {"precursor": 10}}, "surfaces": {"Cu(111)": {"is": "bare Cu(111)", "work_function_eV": {"r²SCAN+rVV10": 4.94}}, "ZrO₂": {"is": "hydroxylated monoclinic ZrO₂(-111), with 4.5 bridging OH per nm²", "note": "Every OH bridges two Zr, whereas half of those on the like face of HfO₂ are terminal, so the two differ in their sites as well as their cation.", "slab's_band_edges_from_the_vacuum_eV": {"r²SCAN+rVV10": {"highest_filled": -6.52, "lowest_empty": -2.09}, "HSE06-D3(BJ)": {"highest_filled": -7.22, "lowest_empty": -1.67}}}}, "precursor_on_the_clean_surfaces": {"Cu(111)": {"cell": "1.48 nm², 108 atoms before the gas, 3×3 k-points and 510 eV", "whole_molecule": {"held_by": "3 bonds between its Hf and the face's Cu and 2 bonds between its N and the face's Cu", "shortest_distances_Å": {"its Hf to the face's Cu": 3.02, "its N to the face's Cu": 2.22}, "its_most_stretched_bond": "Hf–N, by 4%", "bader_charge_of_the_bound_molecule_e": 0.11, "binding_energy_eV": {"r²SCAN+rVV10": -1.93, "rev-vdW-DF2": -1.32, "optB88-vdW": -1.54, "spread": "0.61 eV (32%)"}, "vibrations": "calculated", "desorption": {"log10_prefactor_per_second_at_250_C": 21.7, "log10_rate_constant_per_second": {"r²SCAN+rVV10": [-0.3, 3.9, 6.7], "rev-vdW-DF2": [6.9, 9.7, 11.6], "optB88-vdW": [4.3, 7.7, 9.9], "spread": [7.2, 5.8, 4.9]}}}, "fastest_reaction_by_r²SCAN+rVV10_at_250_C": {"equation": "Hf(NEtMe)₄ → C₁₂H₃₁HfN₄* + H*, by C–H scission", "doubts": ["Some of these results are doubtful; see the notes after them."], "sort": "scission of one of its C–H bonds", "lengths_at_its_top_Å": {"C–H, parting": 1.64}, "bader_charge_of_the_gas's_atoms_at_its_end_e": 0.3, "barrier_eV": {"r²SCAN+rVV10": 0.6, "rev-vdW-DF2": 0.56, "optB88-vdW": 0.61, "spread": "0.05 eV (8%)"}, "reaction_energy_eV": {"r²SCAN+rVV10": -1.64, "rev-vdW-DF2": -1.05, "optB88-vdW": -1.23, "spread": "0.59 eV (36%)"}, "vibrations": "calculated and estimated", "log10_prefactor_per_second_at_250_C": 13.6, "notes_on_the_results": {"doubts": ["By r²SCAN+rVV10 at 250 °C its H could return within a second, so its rate holds only if that H is carried off."]}}, "other_reactions": [{"equation": "Hf(NEtMe)₄ → Hf(NEtMe)₃* + NEtMe*", "doubts": ["Some of these results are doubtful; see the notes after them."], "r²SCAN+rVV10": {"reaction_energy_eV": -2.09}, "notes_on_the_results": {"doubts": ["At 250 °C its product mostly falls back.", "Its reaction energy is that of a lower form of the product, to which no way was calculated."]}}]}, "ZrO₂": {"cell": "1.33 nm², 126 atoms before the gas, 1×1 k-points and 540 eV", "doubts": ["Some of these results are doubtful; see the notes after them."], "whole_molecule": {"held_by": "2 bonds between its Hf and the face's O, 2 bonds between its N and the face's Zr and 1 hydrogen bond between its N and the face's H", "shortest_distances_Å": {"its Hf to the face's O": 2.14, "its N to the face's Zr": 2.4, "its N to the face's H": 2.04}, "its_most_stretched_bond": "Hf–N, by 15%", "bader_charge_of_the_bound_molecule_e": 0.06, "binding_energy_eV": {"r²SCAN+rVV10": -2.69, "rev-vdW-DF2": -2.05, "optB88-vdW": -2.53, "HSE06-D3(BJ)": -2.96, "ωB97M-V": -3.01, "spread": "0.96 eV (36%)"}, "vibrations": "calculated"}, "fastest_reaction_by_r²SCAN+rVV10_at_250_C": {"equation": "Hf(NEtMe)₄ → Hf(NEtMe)₃* + NEtMe*, with further changes of bonds", "doubts": ["Some of these results are doubtful; see the notes after them."], "sort": "scission of its Hf–NEtMe bond", "bader_charge_of_the_gas's_atoms_at_its_end_e": 0.24, "reaction_energy_eV": {"r²SCAN+rVV10": -4.53, "rev-vdW-DF2": -3.85, "optB88-vdW": -4.38, "HSE06-D3(BJ)": -4.94, "ωB97M-V": -4.85, "spread": "1.09 eV (24%)"}, "vibrations": "calculated", "notes_on_the_results": {"doubts": ["No barrier was found on the path to its product, so its rate is an upper limit.", "Its path starts from a shallow minimum 1.33 eV above the bound molecule in r²SCAN+rVV10, so a molecule that has settled needs at least that much.", "Bonds other than its own changed too, and the energies include that.", "Its reaction energy is that of a lower form of the product, to which no way was calculated."]}}, "other_reactions": [{"equation": "O–H* + Hf(NEtMe)₄ → O–Hf(NEtMe)₃* + HNEtMe", "r²SCAN+rVV10": {"reaction_energy_with_the_by_product_in_the_gas_eV": -3.14}}], "notes_on_the_results": {"doubts": ["The face has rearranged under the bound molecule, in that 1 of its Zr–O bonds parted. The binding includes that, and no barrier to it was searched for."]}}}, "comparison": {"about": "These are calculated steps on ideal slabs, and no forecast of whether or where a film grows, even where the methods agree. A rule that we built on such steps called 22 of 50 published cases of selective deposition rightly (44%), where always saying “no selectivity” gets 25. What follows comes from the same states as the rates above. The precursor's uptake is how often an empty site gains it for at least a second. Where the bound molecule stays that long, every collision is assumed to count, less any that a calculated saddle before that state turns back. Otherwise it's the collisions times the chance of its likeliest reaction that leaves its central atom there. It has a range where a product can fall back or carry that atom off, or where the whole molecule, if it ignored its neighbours, would fill most sites but leaves within a second, as the further step that uses that state up takes a second or no time. Where r²SCAN+rVV10 has a by-product leave within that second, its calculated exit is the further step, and gives no range.", "log10_of_the_precursor's_uptake_on_Cu(111)_over_that_on_ZrO₂": {"r²SCAN+rVV10": [0.0, 0.0, 0.0], "rev-vdW-DF2": [0.0, -0.4, -1.5], "optB88-vdW": [0.0, 0.0, -0.3], "spread": [0.0, 0.4, 1.5]}, "at_250_C": "By r²SCAN+rVV10, on Cu(111) the precursor is taken up by reacting (Hf(NEtMe)₄ → C₁₂H₃₁HfN₄* + H*, by C–H scission), at about 10^4 s⁻¹. On Cu(111) that holds only if the H that it loses doesn't return. On ZrO₂ the precursor is taken up by reacting (Hf(NEtMe)₄ → Hf(NEtMe)₃* + NEtMe*, with further changes of bonds), at about 10^4 s⁻¹. On ZrO₂ DFT didn't search for a barrier on the way to that path's start, so the rate may be too high. Its calculated uptake is within tenfold on the two by all 3 methods. It's over 1 s⁻¹ on both by all 3 methods."}, "run_times": {"about": "Measured hours of all the calculations that this pair draws on, most of which other records share. A card is a GPU.", "programs": ["dft", "dft", "PET-MAD-S 1.6.0", "simple-dftd3 1.7"], "r²SCAN+rVV10": {"core_hours": 1448.9}, "rev-vdW-DF2": {"core_hours": 58.5}, "optB88-vdW": {"core_hours": 52.55}, "HSE06-D3(BJ)": {"core_hours": 26.6, "card_hours": 0.01}, "ωB97M-V": {"core_hours": 148.88, "card_hours": 0.02}, "searches, and other runs": {"core_hours": 264.25, "card_hours": 0.1}}}